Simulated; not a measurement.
{"formula": "Sc2CoNi3", "space_group": "P6_3/mmc", "property": "plasma frequency and Fermi velocity", "method": {"name": "r²SCAN", "program": "The DFT code and BoltzTraP2 26.3.1", "known_error": "In our tests on 28 metals, its plasma frequencies missed the measured ones by 13% in the median and were mostly too high, most of all in the magnets Fe and FeSn, at 1.7 and 2.6 times the measured."}, "notes": ["BoltzTraP2 interpolated the bands from 1944 irreducible k-points. The sums over the Fermi surface are at 300 K, without spin–orbit coupling. The plasma frequency is Drude's, unscreened. All electrons are taken to have one mean free path λ, which isn't calculated. Correlations that make electrons heavier are left out.", "These are the figures of the magnetic order that is given, and can change much with that order.", "The remaining notes are on the crystal's structure and ground state.", "r²SCAN puts the magnetic metals Cr, Fe and Co too low in energy beside many of their compounds, so one that has been made can seem unstable, most of all where that element is among its competing phases.", "r²SCAN can give a metal moments that are too large, or that the real one lacks, and can choose the wrong order."], "caution": "The crystal's structure or ground state is in some doubt; see the notes after the results.", "structure": {"cell": {"a": 4.898, "c": 7.855}, "sites": [["Sc", "4f", "1/3", "2/3", 0.0615], ["Co", "2a", 0, 0, 0], ["Ni", "6h", 0.8327, 0.6654, 0.25]], "relaxed_in": "r²SCAN", "starting_structure": "a calculated one from the Alexandria database"}, "values": {"plasma_frequency_eV": 2.33, "rms_fermi_velocity_1e5_m_per_s": 2.21, "resistivity_times_mean_free_path_1e-16_ohm_m2": 21.3, "lowest_plasma_frequency_eV": 2.0, "highest_plasma_frequency_eV": 2.48, "resistivity_times_mean_free_path_along_best_axis_1e-16_ohm_m2": 19.4, "resistivity_times_mean_free_path_along_worst_axis_1e-16_ohm_m2": 26.5}, "ground_state": {"method": "r²SCAN", "program": "dft", "energy_above_hull_meV_per_atom": 45, "magnetic_order": "antiferromagnetic"}, "notes_on_the_results": {"notes": ["The plasma frequency is 2.48 eV in the ab plane and 2.00 along c, with a root mean square of 2.33. On their own k-mesh, these sums have 0.58 states per eV and atom at the Fermi level.", "The resistivity times λ is 19.4 × 10⁻¹⁶ Ω m² in the ab plane and 26.5 along c, with a harmonic mean of 21.3.", "The remaining notes are on the crystal's structure and ground state.", "In its magnetic order, a distortion strains the crystal by up to 0.7% and shifts atoms by up to 0.05 Å, which is averaged out in the structure that is given."]}, "run_times": {"this_property": ["r²SCAN single point with band energies, 25 runs (24 atoms, 280 k-points, spin-polarised): from 67 s (bands at 186 k-points) to 5.2 min (bands at 216 k-points) on 16 vCPUs, summing to 68 min.", "BoltzTraP2, band interpolation and Boltzmann transport, 5 runs (24 atoms): from 5 s (30 bands, 52 irreducible k-points) to 29 s (32 bands, 1,944 irreducible k-points) on 4 vCPUs (AMD EPYC), summing to 55 s.", "Together these used 18 vCPU-hours."]}}